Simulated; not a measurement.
{"material": "amorphous SiO₂/largely crystalline HfO₂ with an oxide layer of 50% Li and 50% Ti", "family": "dipole layers between amorphous silica and largely crystalline hafnia", "design": {"dopant": "Li", "codopant": "Ti", "share": 50}, "added_cations_1e14_per_cm2": {"Li": 3.63, "Ti": 3.63}, "method": "Learned potentials made this structure. NEP89 quenched the two films, and PET-MAD relaxed them, and then, with every mass set to 25 u, melted the middle of the stack at 5000 K, held it at 3200 K for 4.5 ps, cooled it to 1400 K in 9 ps and then to 100 K, and relaxed it. r²SCAN at 500 eV (PAW, Γ point, dipole correction) then relaxed it for up to 12 steps, towards 0.12 eV/Å. Atoms tagged 0 stayed where the potentials put them, and those tagged 2 moved as one body. The undoped stacks' and crystalline oxides' values were calculated beforehand in the DFT code, with the same PAW files. A threshold shift is the vacuum step of a blank, which is the same stack with a layer of HfO₂, less this stack's.", "check_against_measurements": "This method missed its check: for six elements, differences between mean shifts were 0.32 V off, where 0.25 was allowed and predicting no change gives 0.44. That supports a large change's direction, and not its size. The other quantities are unchecked. No measured shift was compared for Li. Measured with Ti alone, in other stacks: about +0.25 V for 1 nm of its oxide (Maeng et al., Applied Physics Letters 96, 082905, 2010).", "limits": "There is no silicon channel, gate metal or fixed charge, and the layer was put at the interface by hand. The potentials have no explicit long-range electrostatics. PET-MAD's energies favour large dipoles more than r²SCAN's do, so it probably exaggerates differences between layers. The slab's free faces can set its gap. The melt's height is fixed by an assumed volume for each oxide, which the added thickness mostly repeats.", "note": "This is one small glass. Its step scatters from glass to glass by 0.6 to 1.2 V, depending on the layer, so only the mean of many is a prediction. A state's shares are as the DFT code divides it among the atoms, and another division would give other shares.", "zero_of_the_shifts": "The blank only adds HfO₂ to HfO₂, which should shift nothing, yet its vacuum step lies 0.26 ± 0.05 V from that of the stack with no layer, for an unknown cause. So the zero of these shifts is unsure by about that much, and those from the blank were mostly more negative than the measured ones.", "threshold_shift_of_all_cells_V": {"mean": -0.652, "standard_error": 0.075, "cells": 128, "mean_from_the_stack_with_no_layer": -0.387}, "r2SCAN": {"vacuum_step_hafnia_less_silica_eV": -2.209, "slab_gap_eV": 3.305, "highest_filled_state_shares": {"Si": 0.03, "O": 0.95, "Hf": 0.0, "Li": 0.01, "Ti": 0.01}, "lowest_empty_state_shares": {"Si": 0.0, "O": 0.19, "Hf": 0.05, "Li": 0.0, "Ti": 0.75}, "threshold_shift_V": 0.277, "largest_force_left_eV_per_angstrom": 0.109, "dopants": {"Li": {"effective_coordination_number": 3.45, "oxygen_bond_angstrom": 2.012, "share_of_its_oxygens_on_Si": 0.42, "share_of_its_oxygens_on_Hf": 0.83}, "Ti": {"effective_coordination_number": 4.92, "oxygen_bond_angstrom": 1.911, "share_of_its_oxygens_on_Si": 0.35, "share_of_its_oxygens_on_Hf": 0.7}}, "Si_O_Si_bridges": 41, "oxygens_on_one_Si": 14, "O_O_bonds": 0}, "structure_from_the_learned_potentials": {"cell_angstrom": [10.5, 10.5, 28.0], "elements": "Si O O O O Si Si O O O Si O Si O O Si Si O Si Si O O O O O O O Si O O Si O O O O O O O Si O Si Si O O Si O Si O O O O Si O O O O Si O O O Si O O Si O O Si O O Si Si Si O Hf Hf O O O O O O O O Hf O Hf O O O O O Hf O Hf O Hf O O O O O Hf Hf O O Hf Hf O O O O O Hf Hf O O O O Hf Hf O O O O Hf Hf O O O O Hf Hf O O Hf Hf O Hf Hf O O O Hf O Li O O Ti Li Ti O O Li O Li O Ti O Ti O O O", "tags": "000001011011011100101010101100101100001101100101011011011110000110100100221222121111112221212121122121112212111222111122122112111222222112212211111111111111111111", "positions_angstrom": [[2.89, 8.423, 5.79], [7.888, 6.806, 6.139], [8.286, 2.009, 7.117], [9.665, 8.575, 5.642], [4.387, 8.602, 5.215], [7.13, 10.065, 15.758], [6.776, 9.222, 8.672], [4.114, 3.393, 9.849], [0.616, 5.832, 12.962], [8.072, 8.752, 7.808], [1.023, 7.24, 13.663], [6.205, 2.112, 10.54], [1.938, 3.24, 6.857], [7.155, 10.385, 9.752], [3.945, 0.696, 16.616], [8.878, 5.802, 9.928], [1.843, 8.073, 8.332], [3.144, 2.26, 6.378], [7.282, 7.301, 10.72], [1.388, 6.0, 6.332], [3.93, 0.585, 13.87], [4.971, 0.527, 5.625], [0.56, 10.098, 10.622], [1.742, 9.541, 5.433], [2.06, 6.935, 14.895], [8.966, 5.626, 8.327], [7.33, 5.658, 10.518], [3.053, 0.625, 15.234], [0.643, 9.047, 7.79], [0.4, 2.81, 6.553], [0.376, 1.147, 10.141], [2.182, 4.626, 6.094], [2.965, 10.085, 11.599], [8.906, 7.41, 10.344], [7.006, 9.18, 5.38], [5.868, 2.868, 6.07], [1.496, 6.551, 7.864], [10.315, 5.756, 6.035], [1.737, 9.131, 11.154], [6.319, 7.964, 9.597], [8.16, 8.385, 6.214], [6.731, 0.701, 11.126], [8.661, 10.481, 15.458], [10.125, 0.452, 6.163], [8.85, 5.644, 6.703], [1.866, 1.827, 10.325], [0.329, 9.528, 6.252], [2.127, 8.173, 9.896], [4.987, 1.571, 8.129], [10.291, 8.093, 14.312], [1.491, 8.19, 12.428], [9.874, 1.693, 7.134], [9.804, 1.865, 11.069], [5.492, 10.428, 11.824], [2.157, 7.042, 5.355], [6.2, 5.924, 13.628], [4.19, 10.022, 12.635], [9.947, 4.907, 10.722], [6.652, 1.08, 16.183], [5.635, 9.435, 7.545], [4.702, 1.822, 6.536], [6.578, 3.609, 8.431], [3.113, 8.473, 7.407], [0.529, 4.596, 11.897], [6.506, 9.232, 14.575], [1.97, 3.516, 8.442], [2.493, 3.282, 9.945], [10.328, 1.296, 8.619], [8.047, 4.34, 6.239], [5.465, 2.7, 9.246], [7.188, 3.207, 6.961], [5.518, 9.542, 5.932], [3.45, 2.012, 20.957], [10.449, 0.542, 22.35], [1.682, 7.26, 17.456], [6.945, 2.012, 20.962], [5.194, 4.499, 22.727], [5.2, 6.94, 22.778], [5.225, 8.546, 19.057], [5.201, 9.749, 22.723], [10.404, 8.655, 16.998], [6.745, 6.339, 17.411], [8.728, 8.692, 19.092], [3.717, 10.032, 18.537], [0.055, 0.674, 13.562], [10.374, 4.688, 18.664], [10.446, 4.54, 20.77], [10.444, 7.263, 20.965], [10.454, 9.791, 20.766], [8.704, 3.482, 19.201], [1.702, 9.746, 22.721], [1.543, 2.174, 17.344], [3.447, 4.54, 20.772], [3.359, 4.676, 18.707], [10.447, 2.014, 20.964], [7.035, 4.713, 18.741], [1.52, 8.571, 19.05], [3.447, 7.261, 20.968], [8.695, 4.499, 22.726], [5.03, 5.871, 18.983], [6.952, 7.259, 20.959], [0.073, 9.868, 15.098], [6.493, 5.362, 15.477], [1.651, 5.865, 18.948], [1.701, 1.688, 22.774], [3.45, 0.542, 22.348], [5.28, 2.434, 17.076], [8.693, 6.944, 22.785], [7.252, 3.519, 17.047], [2.112, 9.804, 15.251], [0.036, 6.093, 17.046], [3.453, 9.786, 20.767], [6.948, 5.793, 22.354], [8.696, 3.129, 21.252], [5.332, 3.364, 18.973], [8.742, 5.964, 18.806], [3.356, 6.032, 17.165], [6.918, 7.951, 12.138], [6.946, 0.544, 22.353], [8.697, 8.379, 21.25], [1.883, 0.572, 18.569], [1.695, 4.496, 22.726], [8.701, 9.752, 22.718], [5.181, 6.98, 15.64], [8.703, 2.014, 16.474], [1.697, 8.377, 21.25], [5.503, 0.575, 18.62], [1.544, 3.342, 19.108], [2.094, 1.932, 15.317], [5.195, 1.692, 22.78], [5.196, 3.131, 21.252], [5.2, 8.377, 21.251], [1.691, 6.938, 22.78], [6.948, 9.789, 20.769], [10.443, 5.792, 22.356], [10.426, 9.964, 18.59], [3.34, 3.148, 17.387], [1.698, 3.13, 21.25], [3.444, 5.791, 22.357], [5.135, 3.896, 15.7], [8.695, 1.692, 22.779], [6.948, 4.537, 20.771], [8.742, 7.201, 17.221], [0.021, 0.79, 16.864], [1.407, 2.178, 13.577], [0.144, 3.377, 12.885], [10.356, 3.362, 17.027], [7.1, 10.041, 18.791], [9.93, 4.951, 15.387], [4.955, 7.166, 17.644], [8.402, 6.082, 15.584], [3.48, 8.503, 17.236], [3.529, 5.647, 15.311], [8.463, 0.653, 18.427], [3.416, 8.251, 15.093], [1.938, 4.317, 11.087], [9.343, 1.845, 12.884], [8.798, 2.612, 14.651], [5.941, 7.73, 13.644], [7.148, 9.06, 17.076], [7.786, 0.972, 12.321], [4.29, 8.505, 13.26]]}, "structure_after_r2SCAN": {"cell_angstrom": [10.5, 10.5, 28.0], "elements": "Si O O O O Si Si O O O Si O Si O O Si Si O Si Si O O O O O O O Si O O Si O O O O O O O Si O Si Si O O Si O Si O O O O Si O O O O Si O O O Si O O Si O O Si O O Si Si Si O Hf Hf O O O O O O O O Hf O Hf O O O O O Hf O Hf O Hf O O O O O Hf Hf O O Hf Hf O O O O O Hf Hf O O O O Hf Hf O O O O Hf Hf O O O O Hf Hf O O Hf Hf O Hf Hf O O O Hf O Li O O Ti Li Ti O O Li O Li O Ti O Ti O O O", "tags": "000001011011011100101010101100101100001101100101011011011110000110100100221222121111112221212121122121112212111222111122122112111222222112212211111111111111111111", "positions_angstrom": [[2.89, 8.423, 5.79], [7.888, 6.806, 6.139], [8.286, 2.009, 7.117], [9.665, 8.575, 5.642], [4.387, 8.602, 5.215], [7.079, 9.95, 15.48], [6.776, 9.222, 8.672], [4.112, 3.37, 9.856], [0.596, 5.814, 12.832], [8.072, 8.752, 7.808], [0.907, 7.197, 13.578], [6.2, 2.106, 10.537], [1.938, 3.24, 6.857], [7.213, 10.422, 9.67], [3.845, 0.587, 16.384], [8.895, 5.781, 9.911], [1.843, 8.073, 8.332], [3.144, 2.26, 6.378], [7.346, 7.298, 10.707], [1.388, 6.0, 6.332], [4.014, 0.453, 13.697], [4.971, 0.527, 5.625], [0.48, 10.099, 10.604], [1.742, 9.541, 5.433], [1.958, 6.909, 14.808], [8.966, 5.626, 8.327], [7.355, 5.656, 10.506], [3.02, 0.512, 14.964], [0.643, 9.047, 7.79], [0.4, 2.81, 6.553], [0.344, 1.148, 10.128], [2.182, 4.626, 6.094], [2.902, 10.079, 11.5], [8.967, 7.382, 10.332], [7.006, 9.18, 5.38], [5.868, 2.868, 6.07], [1.496, 6.551, 7.864], [10.315, 5.756, 6.035], [1.658, 9.129, 11.118], [6.352, 7.98, 9.624], [8.16, 8.385, 6.214], [6.718, 0.663, 11.039], [8.6, 10.392, 15.162], [10.125, 0.452, 6.163], [8.85, 5.644, 6.703], [1.842, 1.807, 10.334], [0.329, 9.528, 6.252], [2.071, 8.139, 9.904], [4.987, 1.571, 8.129], [10.108, 7.96, 14.188], [1.383, 8.242, 12.425], [9.874, 1.693, 7.134], [9.773, 1.923, 11.023], [5.468, 10.31, 11.594], [2.157, 7.042, 5.355], [6.128, 5.771, 13.299], [4.19, 9.913, 12.44], [9.944, 4.83, 10.658], [6.596, 0.938, 15.962], [5.635, 9.435, 7.545], [4.702, 1.822, 6.536], [6.578, 3.609, 8.431], [3.113, 8.473, 7.407], [0.509, 4.542, 11.837], [6.307, 9.179, 14.351], [1.97, 3.516, 8.442], [2.496, 3.247, 9.931], [10.328, 1.296, 8.619], [8.047, 4.34, 6.239], [5.468, 2.699, 9.237], [7.188, 3.207, 6.961], [5.518, 9.542, 5.932], [3.441, 1.777, 20.614], [10.441, 0.306, 22.008], [1.68, 7.08, 17.094], [6.937, 1.776, 20.619], [5.186, 4.264, 22.384], [5.192, 6.705, 22.435], [5.216, 8.312, 18.729], [5.193, 9.513, 22.38], [10.397, 8.494, 16.706], [6.742, 6.159, 17.029], [8.713, 8.487, 18.777], [3.668, 9.823, 18.236], [0.033, 0.624, 13.365], [10.369, 4.509, 18.319], [10.438, 4.304, 20.427], [10.435, 7.028, 20.622], [10.446, 9.556, 20.423], [8.695, 3.252, 18.831], [1.694, 9.511, 22.378], [1.552, 1.988, 17.051], [3.438, 4.305, 20.429], [3.352, 4.516, 18.382], [10.439, 1.779, 20.621], [7.008, 4.56, 18.407], [1.556, 8.387, 18.715], [3.439, 7.026, 20.625], [8.687, 4.264, 22.383], [5.07, 5.662, 18.65], [6.943, 7.024, 20.616], [0.017, 9.777, 14.865], [6.477, 5.147, 15.11], [1.654, 5.673, 18.607], [1.693, 1.452, 22.431], [3.442, 0.306, 22.006], [5.225, 2.303, 16.751], [8.685, 6.708, 22.442], [7.179, 3.367, 16.747], [2.064, 9.707, 14.967], [0.036, 5.927, 16.749], [3.445, 9.55, 20.424], [6.939, 5.558, 22.011], [8.687, 2.894, 20.91], [5.292, 3.152, 18.656], [8.717, 5.757, 18.434], [3.39, 5.879, 16.852], [7.026, 7.944, 12.128], [6.938, 0.308, 22.01], [8.689, 8.144, 20.907], [1.856, 0.391, 18.286], [1.687, 4.26, 22.383], [8.693, 9.517, 22.375], [5.174, 6.828, 15.298], [8.664, 1.882, 16.333], [1.688, 8.142, 20.907], [5.476, 0.322, 18.348], [1.547, 3.145, 18.787], [2.069, 1.818, 14.996], [5.187, 1.457, 22.437], [5.188, 2.896, 20.909], [5.192, 8.142, 20.908], [1.683, 6.703, 22.437], [6.94, 9.554, 20.426], [10.434, 5.556, 22.013], [10.407, 9.761, 18.289], [3.299, 3.045, 17.028], [1.69, 2.894, 20.907], [3.436, 5.556, 22.014], [5.096, 3.721, 15.338], [8.687, 1.457, 22.436], [6.94, 4.302, 20.428], [8.766, 6.96, 16.797], [-0.002, 0.617, 16.59], [1.4, 2.077, 13.262], [0.085, 3.394, 12.904], [10.364, 3.163, 16.729], [7.074, 9.824, 18.468], [9.734, 4.323, 14.591], [4.97, 6.989, 17.307], [8.413, 5.763, 15.221], [3.502, 8.351, 16.881], [3.524, 5.506, 15.0], [8.444, 0.457, 18.123], [3.373, 8.196, 14.854], [1.94, 4.258, 11.093], [9.265, 1.776, 12.803], [8.702, 2.579, 14.503], [5.846, 7.585, 13.463], [7.157, 8.886, 16.749], [7.747, 0.871, 12.262], [4.226, 8.359, 12.977]]}, "run_times": ["melt and quench of 2 cells with the learned potential PET-MAD, 64 runs (162 atoms): 2,114 to 5,623 s each on 4 vCPUs (AMD EPYC, Intel Xeon).", "r²SCAN relaxation, 128 runs (162 atoms): 72 to 1,006 s each on 16 vCPUs (AMD EPYC, Intel Xeon).", "HSE06 single point, 4 runs (162 atoms): 407 to 1,090 s each on 16 vCPUs (AMD EPYC, Intel Xeon)."]}